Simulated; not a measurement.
{"formula": "AgGaSe2", "space_group": "I-42d", "property": "the band gap in the modified Becke–Johnson potential, a semilocal stand-in for a hybrid", "method": {"name": "the mBJ potential, starting from the crystal as relaxed in r²SCAN", "program": "VASP 6.6.1", "run_in": "mBJ", "in_general": "Tran and Blaha's potential (2009) is made for gaps. It is self-consistent on the ground state's structure and magnetic order, without spin–orbit coupling. In our tests against measured gaps, it erred by 0.2 eV without bias for 29 common s–p semiconductors, where r²SCAN was 0.55 too low. mBJ averaged 0.7 too low for wide-gap insulators, 0.4 for empty d shells and 1.3 for copper(I). Open d shells can be far off. VASP gives the potential and its levels, and our own scripts find the band edges.", "caveats": ["The authors of mBJ fitted its two parameters to the measured band gaps of 23 solids, and this crystal may have been among them."]}, "values": {"band_gap_in_mBJ_in_eV": 1.56, "excess_of_the_least_direct_gap_over_the_band_gap_in_mBJ_in_eV": 0}, "structure": {"cell": {"a": 6.016, "c": 10.995}, "sites": [["Ag", "4a", 0, 0, 0], ["Ga", "4b", 0, 0, 0.5], ["Se", "8d", 0.2823, 0.25, 0.125]], "relaxed_in": "r²SCAN", "starting_structure": "a measured one from the Crystallography Open Database"}, "notes_on_the_results": {"notes": ["Band gap in mBJ, by VASP, on the structure that r²SCAN gave: 1.56 eV, direct, at Γ.", "The potential's strength c, which follows from the cell's mean of |∇ρ|/ρ, is 1.27. Becke and Johnson's own potential has c = 1.", "Band gap in r²SCAN itself, by our DFT code in the ground state: 0.84 eV, direct, at Γ."]}, "run_times": {"this_calculation": ["VASP, mBJ ground state and band-edge search (8 atoms, 5×5×5 k-mesh): 2.6 min on 16 vCPUs (Intel Xeon)."]}}